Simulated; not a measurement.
{"formula": "Ti2Cu", "space_group": "I4/mmm", "property": "vacancy", "of": {"defect": "Ti vacancy", "ends_as": "Cu on Ti's site beside a vacancy of Cu", "charge": 0}, "method": {"name": "r²SCAN supercell, relaxed in a fixed cell", "program": "dft", "known_error": "In 25 pure metals the vacancy's energy was 0.3 eV from the measured one on average and up to 1.1 eV off; no alloy or metallic compound was checked, and of magnetic compounds only two oxides, whose O vacancies were 0.3 and 0.9 eV too high."}, "notes": ["It is in a supercell of 51 atoms that repeats every 10.1 Å.", "In the compound the chemical potential of Ti is at most its element's, and wherever it is lower, the vacancy costs less by as much."], "values": {"formation_energy_with_its_atom_put_in_its_element_eV": 2.27, "the_same_with_no_atom_moved_eV": 3.18, "element_as": "ω-Ti (space group P6/mmm, lower in r²SCAN than its usual form)", "change_of_net_moment_muB": 0.0}, "structure": {"cell": {"a": 2.922, "c": 10.681}, "sites": [["Ti", "4e", 0, 0, 0.3387], ["Cu", "2a", 0, 0, 0]], "relaxed_in": "r²SCAN", "starting_structure": "a calculated one from the Materials Project"}, "ground_state": {"method": "r²SCAN", "program": "dft", "energy_above_hull_meV_per_atom": 0, "magnetic_order": "none"}, "notes_on_the_results": {"notes": ["Relaxing moves the nearest atoms: 4 Cu by between 2.57 Å inwards and 0.12 Å outwards; 8 Ti by 0.01 to 0.13 Å inwards. One Cu atom moves into the empty site and leaves its own, so the defect is an antisite beside a vacancy of Cu. The distances that shorten by 0.4 Å or more, to under 3.6 Å, are 2 Cu–Ti from 4.65 to 2.79 Å, 1 Cu–Ti from 5.49 to 2.82 Å, 2 Cu–Ti from 4.93 to 2.87 Å, 1 Cu–Ti from 3.62 to 2.88 Å and 1 Cu–Cu from 4.13 to 2.64 Å.", "A learned potential (PET-OMat) gave DFT its first guess. It also pushed the atoms around this vacancy to look for other minima, and the lowest that it reached in that way led DFT to the form that counts. Such a search can miss a still lower one. Also relaxed: the same site from its first guess, 0.79 eV higher (its largest move is Cu's 0.25 Å)."]}, "run_times": {"this_property": ["The learned potential PET-OMat, relaxations of a supercell with a vacancy (50 atoms, 1 defect position): 29 s on 16 vCPUs (AMD EPYC).", "r²SCAN relaxation in a fixed cell, 4 runs (3×3×3 k-mesh): from 2.1 min (50 atoms, 4 steps) to 17 min (50 atoms, 5 steps) on 16 vCPUs, summing to 32 min.", "r²SCAN single point, 9 runs: from 13 s (3 atoms, 3,264 k-points) to 21 min (50 atoms, 192 k-points) on 16 vCPUs, summing to 69 min.", "r²SCAN single point (3 atoms, 459 k-points): 8 s on 4 vCPUs (AMD EPYC).", "Together these used 27 vCPU-hours.", "Its runs, timed or not, include those on the perfect crystal, but not any shared ones behind its element's energy."]}}